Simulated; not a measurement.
{"formula": "HfZrCo", "space_group": "Fddd", "property": "relaxed structure and formation energy", "method": {"name": "r²SCAN", "program": "dft", "known_error": "On magnetic metals in our tests, it missed measured formation enthalpies by 0.08 eV per atom and volumes by 2% on average. Its competing phases and elements may have used any of our builds. Put on one zero, their energies agreed within 0.13 meV per atom in nine of ten, but about one magnetic run in fifty ended in another state."}, "notes": ["A learned potential took the relaxation's first steps, and DFT finished it. No distortion of lower symmetry was looked for, except any that an order of spins or orbitals brings, so the crystal may be unstable against one.", "The values with spin–orbit coupling rest on a further run, with no atom moved and the spins started along c. All the others leave it out.", "The hull is built from a list of measured and predicted phases of these elements, in the same method. Most of those were relaxed by a learned potential and then loosely by DFT, which in a few left the potential's cell as it was.", "In our tests the cohesive energies of 22 transition metals missed by 0.4 eV per atom on average, and a compound carries its elements' errors in proportion.", "The states at the Fermi level are averaged over about 0.1 eV.", "The formation energy is relative to hcp Hf, ω-Zr (lower in r²SCAN than its usual form) and ferromagnetic fcc Co (lower in r²SCAN than its usual form).", "r²SCAN puts the magnetic metals Cr, Fe and Co too low in energy beside many of their compounds, so one that has been made can seem unstable, most of all where that element is among its competing phases. In our tests, the formation energies of CoSb, Co₂P, Zr₂Co, HfCo₂, FeGe, FeSi and Cr₃Si lay about 0.1 to 0.2 eV per atom above measured ones, but those of Pt's alloys with Cr or Fe (CrPt₃, FePt, FePt₃ and Fe₃Pt) lay about as far below.", "r²SCAN can give a metal moments that are too large, or that the real one lacks, and can choose the wrong order."], "structure": {"origin_choice": 2, "cell": {"a": 5.166, "b": 9.495, "c": 17.731}, "sites": [["Hf", "16g", 0.125, 0.125, 0.0385], ["Zr", "16f", 0.125, 0.4634, 0.125], ["Co", "16g", 0.125, 0.125, 0.5006]], "relaxed_in": "r²SCAN", "before_relaxation": {"source": "a calculated one from the Alexandria database", "space_group": "Fddd", "origin_choice": 2, "cell": {"a": 5.086, "b": 9.455, "c": 18.126}, "sites": [["Hf", "16g", 0.125, 0.125, 0.0404], ["Zr", "16f", 0.125, 0.4624, 0.125], ["Co", "16g", 0.125, 0.125, 0.5003]]}}, "values": {"formation_energy_eV_per_atom": -0.163, "energy_above_hull_meV_per_atom": 112, "cohesive_energy_eV_per_atom": 5.76, "band_gap_eV": 0.0, "states_at_fermi_level_per_eV_per_atom": 0.98, "unenhanced_sommerfeld_coefficient_mJ_per_K2_per_mol_of_atoms": 2.32, "density_g_per_cm3": 10.04, "volume_Å3_per_atom": 18.12, "magnetic_order": "antiferromagnetic", "kind_of_order_is_decided_in_this_method": true, "net_moment_μB_per_formula_unit": 0.0, "formation_energy_with_spin_orbit_eV_per_atom": -0.168, "band_gap_with_spin_orbit_eV": 0.0, "states_at_fermi_level_with_spin_orbit_per_eV_per_atom": 0.99, "dimensions_of_bonding": 3, "is_polar": false, "nearest_neighbours_Å": {"Hf–Co": 2.67, "Zr–Co": 2.69}, "neighbours": {"Hf": "4 Co (2 at 2.67 and 2 at 2.79 Å), 3 Hf (2 at 3.03 and 1 at 3.07 Å) and 8 Zr (2 at 3.28, 4 at 3.37 and 2 at 3.56 Å)", "Zr": "4 Co (2 at 2.69 and 2 at 2.71 Å), 3 Zr (1 at 3.07 and 2 at 3.08 Å) and 8 Hf (2 at 3.28, 4 at 3.37 and 2 at 3.56 Å)", "Co": "4 Hf (2 at 2.67 and 2 at 2.79 Å), 4 Zr (2 at 2.69 and 2 at 2.71 Å) and 2 Co at 2.70 Å"}, "lowest_mixture_of_other_formulas": [{"formula": "HfCo", "space_group": "Pm-3m", "share_of_atoms": 0.667, "formation_energy_eV_per_atom": -0.412, "structure_is_from": "the Materials Project"}, {"formula": "Zr", "share_of_atoms": 0.333}], "energy_above_that_mixture_meV_per_atom": 112}, "notes_on_the_results": {"notes": ["Another structure of this formula, one from OQMD in space group Fmmm, lies 17 meV per atom below the crystal. That structure has a formation energy of −0.180 eV per atom and 18.1 Å³ per atom, and is listed with 6 atoms in its primitive cell. On its own mesh of k-points, that structure's gap is zero in r²SCAN."]}, "run_times": {"relaxation_and_ground_state": ["The learned potential PET-OMat, first guess at the structure, which DFT may not use (12 atoms): 4 s on 4 vCPUs (AMD EPYC).", "r²SCAN single point, 2 runs (12 atoms): 36 s (240 k-points, light settings) and 42 s (48 k-points, spin-polarised) on 4 vCPUs (Intel Xeon).", "r²SCAN single point, 11 runs (spin-polarised): from 12 s (12 atoms, 360 k-points, light settings) to 4.5 min (24 atoms, 180 k-points, light settings) on 16 vCPUs, summing to 14 min.", "r²SCAN relaxation, 2 runs (12 atoms, spin-polarised): 48 s (160 k-points, 7 steps) and 99 s (192 k-points, 6 steps) on 16 vCPUs (Intel Xeon).", "r²SCAN single point, 2 runs (spin-polarised, light settings): 4.8 min (12 atoms, 240 k-points) and 5.0 min (24 atoms, 120 k-points) on 16 vCPUs (Intel Xeon).", "r²SCAN single point with band energies (12 atoms, 480 k-points, bands at 229 k-points, spin-polarised): 2.0 min on 16 vCPUs (Intel Xeon).", "r²SCAN single point with density of states (12 atoms, 96 k-points, 768-point k-mesh for the density of states, spin-polarised): 18 s on 16 vCPUs (AMD EPYC).", "r²SCAN+SOC single point with density of states (12 atoms, 96 k-points, 768-point k-mesh for the density of states): 4.0 min on 16 vCPUs (Intel Xeon).", "Together these used 8.7 vCPU-hours."]}}